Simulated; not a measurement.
{"title": "Dissociative adsorption, on bare Al(111): CoCp₂ dissociates at its bond to Cp", "sort": "dissociative adsorption", "process": "Steps of this sort occur in chemical vapour and atomic layer deposition. These molecules and this surface are one of many combinations that were calculated for comparison, and need not be a working process.", "equation": "CoCp₂ → Co(C₅H₅)* + C₅H₅*", "notation": "A star marks what is bound to the surface. Cp is cyclopentadienyl.", "surface": "bare Al(111)", "molecules": ["CoCp₂, bis(cyclopentadienyl)cobalt"], "series": [{"series": "on several surfaces: CoCp₂ dissociates at its bond to Cp", "what_changes": "the surface", "here": "bare Al(111)"}, {"series": "on bare Al(111): M(C₅H₅)₂ dissociates at its bond to Cp", "what_changes": "the central atom M", "here": "Co"}], "method": {"slab": "The slab was cut from the bulk crystal, with 4 atomic layers. The lowest 2 are held at the bulk's places. The cell has r²SCAN+rVV10's own lattice constants. For this record DFT relaxed all but the 32 held atoms of the slab's 64 (Al₆₄), in a periodic cell of 11.28 by 11.28 Å at 120° (1.10 nm²) that is 27.5 Å high.", "dft": "Plane-wave PAW DFT in our DFT code, with a cutoff of 510 eV (around which the plane waves fade out), a 3×3 mesh of k-points centred on Γ, Gaussian smearing of 0.2 eV and a dipole correction. Each gas is one molecule in a box, at the same cutoff. Structures were converged on r²SCAN+rVV10's own forces, to 0.03 eV/Å unless a doubt says otherwise, by our optimiser, in which a learned potential only chooses the next point. Each energy is then a single point with a search for lower electronic states, magnetic ones included. The values in rev-vdW-DF2 and RPBE are such single points on r²SCAN+rVV10's structures, and not those methods' own minima or saddles. RPBE has no dispersion term, so can put a state that dispersion binds, as it does a large adsorbed molecule, far too high.", "search": "Paths were searched with the potential PET-MAD (PET-MAD-S 1.6, learned from r²SCAN without spin), with D3(BJ) added. From 4 choices of reacting atoms it relaxed 224 poses with the bonds half made, tried to climb from 34 of them to saddles, and drove the bonds from 20 other starts, and found 11 paths, repeats included. The choices were of these sorts: over one Al atom; with the molecule's Co brought to an Al atom bonded to nine Al, and its C to an Al atom bonded to nine Al. A second learned potential made 171 further searches for saddles and relaxed 200 poses of the adsorbed gas. 2 of the lowest paths were then tried in DFT. The record gives one that runs downhill from the gas if there is one, and otherwise the lowest, preferring those without side reactions. Each saddle has a negative curvature in DFT, and was followed down on both sides. A lower path, or another reaction altogether, may exist. Any barrier between the gas and the path's start wasn't searched for in DFT.", "zero_point_terms": "They are harmonic, from the vibrations of 13 atoms at and around the reacting bonds, with all the others held. Each is for r²SCAN+rVV10's own states, and needn't suit a method whose value is between others. None is given for a value whose free molecule isn't wholly among those atoms.", "warnings": "The optimiser's points go through the program's interface for dynamics, which can warn of a trajectory's energy whenever the search jumps to an unrelated structure. A real change of electronic state at a given structure shows against its single point, and is then listed as a doubt."}, "known_errors": ["This sort of step missed our check against measurements. Against 10 barriers from the gas to the dissociation of H₂, CH₄ and NH₃ on elemental metals, derived from experiments, r²SCAN+rVV10 was off by 0.34 eV on average (55% of their mean size), and too low in 9. Of 24 differences over 0.3 eV between those cases, r²SCAN+rVV10 had the right sign in 24, and was off by 0.26 eV (35%) on average. Most of the references are for a rigid face, where ours relaxes. That of H₂ on Ru is on the way in from the gas, where ours is a later saddle. No precursor was checked.", "In 97 random steps of this kind, searched with one potential, a second search with twice the tries found a path more than 0.1 eV lower, or one with no barrier, in 16, where barriers averaged 0.9 eV. Three slower ones hadn't ended, and neither search can find a mechanism that wasn't among its routes.", "On our structures, mostly of non-metals, VASP's single points repeated 133 of r²SCAN+rVV10's barriers to 0.008 eV on average (1% of their mean size), and 159 reaction energies to 0.012 eV (1%). A finer k-mesh moved such values by under 0.01 eV on average (under 1%), and by 0.17 eV at most.", "Energies are electronic ones, extrapolated to no smearing, with no zero-point, thermal or entropy terms and no spin–orbit coupling. They hold for this slab and coverage, and the slab's size wasn't varied for this case."], "doubts": ["Some of these results are doubtful; see the notes after them."], "reacting_bonds": {"site_and_mechanism": "with the molecule's Co brought to an Al atom bonded to nine Al, and its C to an Al atom bonded to nine Al", "bonds_to_break": ["Co65–C76", "Co65–C77", "Co65–C78", "Co65–C79", "Co65–C80"], "pairs_that_the_search_drew_together": ["Co65–Al51", "C76–Al52"]}, "outcome": "One saddle was found on the path.", "values": [{"quantity": "barrier, for a later part of the step", "definition": "The energy of the saddle less that of the adsorbed complex. The path itself starts 0.71 eV above the latter, and no barrier between those two was calculated.", "eV": {"r²SCAN+rVV10": 0.98, "rev-vdW-DF2": 0.9, "RPBE": 1.36}, "agreement": "The slab's 2 methods with dispersion span 0.08 eV, or 8% of r²SCAN+rVV10's value.", "zero_point_term_to_add_eV": {"r²SCAN+rVV10": -0.09}}, {"quantity": "saddle's energy from the gas, for a later part of the step", "definition": "The energy of the saddle less that of the reactants apart. It's negative where the saddle lies below the gas's level.", "eV": {"r²SCAN+rVV10": 0.24, "rev-vdW-DF2": 0.08, "RPBE": 1.33}, "agreement": "The slab's 2 methods with dispersion agree on the sign, and span 0.16 eV, or 67% of r²SCAN+rVV10's value. RPBE, without dispersion, has the same sign as r²SCAN+rVV10."}, {"quantity": "reverse barrier, for a part of the step", "definition": "The energy of the saddle less that of the path's end.", "eV": {"r²SCAN+rVV10": 1.52, "rev-vdW-DF2": 1.84, "RPBE": 1.71}, "agreement": "The slab's 2 methods with dispersion span 0.32 eV, or 21% of r²SCAN+rVV10's value.", "zero_point_term_to_add_eV": {"r²SCAN+rVV10": -0.07}}, {"quantity": "adsorption energy", "definition": "The energy of the adsorbed complex less that of the reactants apart. It's negative where the gas binds, before it reacts. Only places near the reacting sites were searched.", "eV": {"r²SCAN+rVV10": -0.74, "rev-vdW-DF2": -0.82, "RPBE": -0.03}, "agreement": "The slab's 2 methods with dispersion agree on the sign, and span 0.08 eV, or 11% of r²SCAN+rVV10's value."}, {"quantity": "reaction energy", "definition": "The energy of the path's end less that of the reactants apart. It's negative where the step releases energy. The product is the minimum in which this path ends, and may not be the lowest.", "eV": {"r²SCAN+rVV10": -1.28, "rev-vdW-DF2": -1.76, "RPBE": -0.38}, "agreement": "The slab's 2 methods with dispersion agree on the sign, and span 0.48 eV, or 38% of r²SCAN+rVV10's value. RPBE, without dispersion, has the same sign as r²SCAN+rVV10."}, {"quantity": "reaction energy to the lowest product found", "definition": "The same equation's energy, to the lowest product of a separate search over sites and conformers, which a learned potential proposed and DFT relaxed. No path to that product was calculated. This case's series take this value. Its route or site, before it relaxed: with the molecule's Co brought to an Al atom bonded to nine Al, and its C to an Al atom bonded to nine Al. In it C66 is bonded to H71, C70 and C67; C67 is bonded to H72, C68 and C66; C68 is bonded to H73, C67 and C69; C69 is bonded to H74, C68, C70 and Al49; C70 is bonded to H75, C66 and C69.", "eV": {"r²SCAN+rVV10": -1.99, "rev-vdW-DF2": -2.4, "RPBE": -0.76}, "agreement": "The slab's 2 methods with dispersion agree on the sign, and span 0.41 eV, or 21% of r²SCAN+rVV10's value. RPBE, without dispersion, has the same sign as r²SCAN+rVV10."}], "notes": ["No rate is given, since the barrier or the vibrations that were calculated don't support one."], "states": {"about": "All of these are r²SCAN+rVV10's, unless a key names another method. An atom's number is its place in the cell, and a bonded neighbour is any atom within about 1.3 times the sum of the covalent radii, which at a saddle can be a mere contact. Energies count from the surface before the step, with any arriving gas far away. An imaginary wavenumber is from DFT's curvature along a direction that the optimiser's model gave, so its size is a lower limit. Bader's charges are left out where their basins were doubtful, and on a slab with covalent bonds between like atoms, where their signs can mislead. Löwdin's are on another scale, and are too positive by the electrons that their orbitals miss, as their mean shows. Atoms' moments are Hirshfeld's. Where a molecule has no bound empty level, its LUMO is a state of its box. The dipole is the whole cell's, and is positive where its positive end is on top.", "in_order": [{"state": "the surface before the step", "is": "a minimum", "bonded_neighbours_Å": {"Al51": "9 Al at 2.82 to 2.83", "Al52": "9 Al at 2.82 to 2.83"}, "loewdin_charges_e": {"Al51": 0.05, "Al52": 0.05, "mean of all atoms": 0.05}, "work_function_eV": 4.14, "dipole_e_Å": 0.0}, {"state": "the arriving gas", "is": "a molecule of CoC₁₀H₁₀", "lengths_Å": {"Co65–C76": 2.09, "Co65–C77": 2.07, "Co65–C78": 2.12, "Co65–C79": 2.06, "Co65–C80": 2.11}, "bonded_neighbours_Å": {"Co65": "10 C at 2.06 to 2.12", "C76": "H81 1.08, C80 1.41, C77 1.44, Co65 2.09", "C77": "H82 1.08, C78 1.41, C76 1.44, Co65 2.07", "C78": "H83 1.08, C77 1.41, C79 1.43, Co65 2.12", "C79": "H84 1.08, C78 1.43, C80 1.43, Co65 2.06", "C80": "H85 1.08, C76 1.41, C79 1.43, Co65 2.11"}, "bader_charges_e": {"Co65": 0.79, "C76": -0.12, "C77": -0.13, "C78": -0.1, "C79": -0.14, "C80": -0.1}, "loewdin_charges_e": {"Co65": 0.96, "C76": -0.22, "C77": -0.21, "C78": -0.23, "C79": -0.21, "C80": -0.23, "mean of all atoms": 0.04}, "moments_muB": {"molecule": 1.0, "Co65": 0.81}, "homo_lumo_gap_eV": {"r²SCAN+rVV10": 0.87}}, {"state": "the adsorbed complex", "is": "a minimum off the path, the lowest that was found with the gas whole, which may lie at another site", "energy_eV": -0.74, "lengths_Å": {"Co65–C76": 2.06, "Co65–C77": 2.06, "Co65–C78": 2.09, "Co65–C79": 2.04, "Co65–C80": 2.1, "C80–Al52": 3.26, "C78–Al51": 3.28}, "bonded_neighbours_Å": {"Al51": "9 Al at 2.82 to 2.83", "Al52": "9 Al at 2.82 to 2.83", "Co65": "10 C at 2.04 to 2.10", "C76": "H81 1.08, C80 1.42, C77 1.44, Co65 2.06", "C77": "H82 1.08, C78 1.42, C76 1.44, Co65 2.06", "C78": "H83 1.08, C77 1.42, C79 1.43, Co65 2.09", "C79": "H84 1.08, C80 1.43, C78 1.43, Co65 2.04", "C80": "H85 1.08, C76 1.42, C79 1.43, Co65 2.10"}, "loewdin_charges_e": {"Al51": 0.04, "Al52": 0.05, "Co65": 0.96, "C76": -0.2, "C77": -0.2, "C78": -0.21, "C79": -0.19, "C80": -0.21, "mean of all atoms": 0.05}, "moments_muB": {"cell": 0.76, "Al51": 0.01, "Al52": 0.01, "Co65": 0.64, "C76": -0.01, "C77": 0.0, "C78": 0.02, "C79": -0.01, "C80": 0.02}, "work_function_eV": 3.03, "dipole_e_Å": 0.68}, {"state": "the path's start", "is": "a minimum", "energy_eV": -0.04, "lengths_Å": {"Co65–C76": 2.08, "Co65–C77": 2.99, "Co65–C78": 3.94, "Co65–C79": 3.93, "Co65–C80": 2.98, "Co65–Al51": 2.53, "C76–Al52": 2.32}, "other_bonds_since_the_reactants": "Al52–Co65, Al52–H81 and Al63–Co65 formed"}, {"state": "the saddle", "is": "a saddle", "energy_eV": 0.24, "lengths_Å": {"Co65–C76": 2.55, "Co65–C77": 3.19, "Co65–C78": 4.02, "Co65–C79": 4.09, "Co65–C80": 3.32, "Co65–Al51": 2.44, "C76–Al52": 2.16}, "imaginary_wavenumber_per_cm": 105, "bonded_neighbours_Å": {"Al51": "Co65 2.44, 9 Al at 2.76 to 3.02", "Al52": "H81 2.01, C76 2.16, Co65 2.53, Al51 2.76, Al63 2.77, Al56 2.88, Al64 2.89, Al53 3.00, Al35 3.01, Al49 3.01", "Co65": "C69 2.16, C70 2.17, C68 2.18, C67 2.23, C66 2.26, Al63 2.43, Al51 2.44, Al52 2.53", "C76": "H81 1.12, C77 1.47, C80 1.48, Al52 2.16", "C77": "H82 1.08, C78 1.36, C76 1.47", "C78": "H83 1.08, C77 1.36, C79 1.44", "C79": "H84 1.08, C80 1.36, C78 1.44", "C80": "H85 1.08, C79 1.36, C76 1.48"}, "loewdin_charges_e": {"Al51": -0.04, "Al52": 0.17, "Co65": 0.86, "C76": -0.34, "C77": -0.15, "C78": -0.16, "C79": -0.16, "C80": -0.16, "mean of all atoms": 0.05}, "moments_muB": {"cell": 1.74, "Al51": -0.03, "Al52": 0.0, "Co65": 1.5, "C76": 0.03, "C77": 0.01, "C78": 0.0, "C79": 0.01, "C80": 0.0}, "work_function_eV": 4.02, "dipole_e_Å": 0.06, "other_bonds_since_the_reactants": "Al52–H81 and Al63–Co65 formed"}, {"state": "the path's end", "is": "a minimum", "energy_eV": -1.28, "lengths_Å": {"Co65–C76": 4.02, "Co65–C77": 4.29, "Co65–C78": 4.81, "Co65–C79": 4.95, "Co65–C80": 4.53, "Co65–Al51": 2.34, "C76–Al52": 2.06}, "bonded_neighbours_Å": {"Al51": "Co65 2.34, 9 Al at 2.69 to 3.14", "Al52": "C76 2.06, Co65 2.41, Al51 2.69, Al63 2.73, Al56 3.05", "Co65": "C69 2.07, C70 2.08, C68 2.08, C66 2.09, C67 2.10, Al63 2.33, Al51 2.34, Al52 2.41, Al62 2.41", "C76": "H81 1.10, C77 1.47, C80 1.47, Al52 2.06", "C77": "H82 1.08, C78 1.37, C76 1.47", "C78": "H83 1.08, C77 1.37, C79 1.44", "C79": "H84 1.08, C80 1.37, C78 1.44", "C80": "H85 1.08, C79 1.37, C76 1.47"}, "loewdin_charges_e": {"Al51": -0.04, "Al52": 0.4, "Co65": 0.65, "C76": -0.35, "C77": -0.16, "C78": -0.16, "C79": -0.16, "C80": -0.16, "mean of all atoms": 0.05}, "work_function_eV": 3.97, "dipole_e_Å": 0.09, "other_bonds_since_the_reactants": "Al52–Co65, Al62–Co65 and Al63–Co65 formed, and Al35–Al52, Al36–Al52, Al40–Al52, Al49–Al52 and Al52–Al53 parted"}]}, "structures": {"about": "Positions in Å of the reacting groups and the atoms that hold them, with the vacuum along +z. The slab is periodic in its plane, so two bonded atoms may be printed a cell apart. The minima and saddles are r²SCAN+rVV10's.", "the path's start": "Al51 2.83 1.63 13.10; Al52 1.41 3.97 13.12; Al62 1.41 -0.86 12.76; Al63 -0.01 1.62 13.09; Co65 1.40 2.38 15.05; C66 2.07 0.55 15.85; C67 0.64 0.58 15.84; C68 0.22 1.64 16.68; C69 1.38 2.26 17.20; C70 2.52 1.60 16.70; H71 2.69 -0.19 15.38; H72 0.00 -0.14 15.37; H73 -0.80 1.94 16.87; H74 1.39 3.13 17.83; H75 3.55 1.85 16.91; C76 1.45 4.43 15.39; C77 0.30 4.92 16.19; C78 0.77 5.55 17.30; C79 2.22 5.50 17.30; C80 2.64 4.84 16.19; H81 1.48 5.22 14.57; H82 -0.73 4.82 15.89; H83 0.17 6.02 18.07; H84 2.85 5.93 18.06; H85 3.66 4.66 15.89", "the saddle": "Al51 2.91 1.58 13.00; Al52 1.41 3.88 13.31; Al62 1.41 -0.83 12.83; Al63 -0.11 1.59 12.98; Co65 1.38 1.91 14.88; C66 1.55 -0.21 15.67; C67 0.27 0.32 15.99; C68 0.46 1.46 16.81; C69 1.85 1.66 16.97; C70 2.53 0.66 16.24; H71 1.75 -1.17 15.21; H72 -0.68 -0.12 15.72; H73 -0.32 2.07 17.23; H74 2.31 2.46 17.53; H75 3.60 0.51 16.19; C76 1.45 4.40 15.40; C77 0.35 4.53 16.37; C78 0.87 4.82 17.60; C79 2.30 4.92 17.48; C80 2.66 4.68 16.19; H81 1.32 5.30 14.73; H82 -0.70 4.43 16.12; H83 0.31 4.97 18.51; H84 2.98 5.15 18.30; H85 3.67 4.70 15.79", "the path's end": "Al51 2.98 1.55 12.99; Al52 1.48 3.37 14.27; Al62 1.41 -0.78 12.96; Al63 -0.15 1.59 12.98; Co65 1.40 0.98 14.61; C66 1.62 -0.71 15.83; C67 0.32 -0.14 16.03; C68 0.49 1.19 16.48; C69 1.90 1.46 16.56; C70 2.59 0.28 16.17; H71 1.82 -1.74 15.58; H72 -0.62 -0.64 15.87; H73 -0.29 1.89 16.72; H74 2.35 2.37 16.92; H75 3.66 0.15 16.15; C76 1.43 4.84 15.71; C77 0.40 4.58 16.72; C78 1.01 4.44 17.93; C79 2.43 4.64 17.77; C80 2.69 4.90 16.46; H81 1.24 5.69 15.03; H82 -0.66 4.52 16.51; H83 0.52 4.21 18.86; H84 3.15 4.59 18.57; H85 3.66 5.13 16.02"}, "notes_on_the_results": {"doubts": ["The path's start lies 0.71 eV above the adsorbed complex. No path up to it was converged, so a higher saddle may lie there. Or a much easier way may start from that complex.", "At the path's start Co65–C77, Co65–C78, Co65–C79 and Co65–C80 parted already. No saddle was located for that, and one may lie higher."]}, "run_times": ["search for the step's paths with the learned potential PET-MAD and D3(BJ) (85 atoms): 8,453 s on 16 vCPUs (AMD EPYC).", "first guesses at the step's saddles with the learned potential PET-MAD and D3(BJ) (85 atoms): 578 s on 16 vCPUs (AMD EPYC).", "searches for saddles and their ends with a learned potential, and not DFT, 3 runs (85 atoms): 45 to 571 s each on one shared H100.", "turning groups about their bonds, with no energies: 4 s on 4 vCPUs (Intel Xeon).", "relaxations with a learned potential, and not DFT, 2 runs (85 atoms): 31 to 43 s each on one shared H100.", "checks of the proposed structures with the learned potential PET-MAD and D3(BJ), 2 runs (85 atoms): 14 to 243 s each on 8 vCPUs (AMD EPYC, Intel Xeon).", "r²SCAN+rVV10 relaxation in our DFT code, with the learned potential PET-MAD choosing the steps, 9 runs (64 to 85 atoms): 28 to 1,016 s each on 16 vCPUs (AMD EPYC, Intel Xeon).", "r²SCAN+rVV10 single point in our DFT code, with a search for lower electronic states, 12 runs (64 to 85 atoms): 184 to 660 s each on 16 vCPUs (AMD EPYC 9755, Intel Xeon, Intel Xeon 6975P-C, Intel Xeon Platinum 8124M).", "r²SCAN+rVV10 relaxation of a molecule in our DFT code, with the learned potential PET-MAD choosing the steps (21 atoms): 68 s on 16 vCPUs (AMD EPYC).", "r²SCAN+rVV10 single point of a molecule in our DFT code, with a search for lower electronic states (21 atoms): 27 s on 16 vCPUs (AMD EPYC).", "r²SCAN+rVV10 search for saddles and their ends in our DFT code, with the learned potential PET-MAD choosing the steps (85 atoms): 9,778 s on 16 vCPUs (AMD EPYC).", "search for the lowest product with the learned potential PET-MAD and D3(BJ) (85 atoms): 663 s on 16 vCPUs (AMD EPYC).", "rev-vdW-DF2 single point in our DFT code, with a search for lower electronic states, 2 runs (64 to 85 atoms): 114 to 314 s each on 16 vCPUs (AMD EPYC, Intel Xeon).", "RPBE single point in our DFT code, with a search for lower electronic states, 2 runs (64 to 85 atoms): 111 to 154 s each on 16 vCPUs (Intel Xeon).", "rev-vdW-DF2 single point of a molecule in our DFT code, with a search for lower electronic states (21 atoms): 26 s on 16 vCPUs (AMD EPYC).", "RPBE single point of a molecule in our DFT code, with a search for lower electronic states (21 atoms): 19 s on 16 vCPUs (AMD EPYC).", "rev-vdW-DF2 single points on 3 structures in our DFT code, with a search for lower electronic states (85 atoms): 305 s on 16 vCPUs (AMD EPYC).", "RPBE single points on 3 structures in our DFT code, with a search for lower electronic states (85 atoms): 436 s on 16 vCPUs (Intel Xeon).", "r²SCAN+rVV10 force constants by finite differences in our DFT code, 5 runs (21 to 85 atoms): 150 to 2,608 s each on 16 vCPUs (AMD EPYC, Intel Xeon)."]}